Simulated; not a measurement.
{"formula": "Rb3Cu2InF9", "space_group": "C2/m", "property": "band gap", "method": {"name": "HSE06, without phonons or spin–orbit coupling", "program": "dft", "known_error": "In our tests HSE06 and r²SCAN disagreed on which magnets are half-metals, as on Co₂MnSi and Co₂FeSi, and we have no test of one spin's gap against measurement."}, "notes": ["HSE06 exaggerates a metal's splitting of the spins, and can make a half-metal of one that really has no such gap, or no moments.", "The calculation keeps the crystal's symmetry, so it could miss a gap that needs orbitals or charges to order, or atoms to pair.", "The remaining notes are on the crystal's structure and ground state.", "Without a U, r²SCAN can turn an insulating oxide or halide with moments into a metal.", "r²SCAN can give a metal moments that are too large, or that the real one lacks, and can choose the wrong order."], "caution": "The crystal's structure or ground state is in some doubt; see the notes after the results.", "values": {"band_gap_eV": 0.0, "gap_of_one_spin_eV": 3.75, "sizes_of_the_largest_moments_within_atomic_spheres_μB": {"Cu": 0.43}}, "structure": {"cell": {"a": 10.646, "b": 5.811, "c": 7.386, "beta": 94.44}, "sites": [["Rb", "2a", 0, 0, 0], ["Rb", "4i", 0.3329, 0, 0.6842], ["Cu", "4i", 0.3352, 0, 0.1508], ["In", "2c", 0, 0, 0.5], ["F", "2b", 0, 0.5, 0], ["F", "4e", 0.25, 0.25, 0], ["F", "4i", 0.1538, 0, 0.3456], ["F", "8j", 0.0868, 0.2542, 0.6672]], "relaxed_in": "r²SCAN", "starting_structure": "a calculated one from the Alexandria database"}, "ground_state": {"method": "r²SCAN", "program": "dft", "energy_above_hull_meV_per_atom": 36, "band_gap_eV": 0.0, "magnetic_order": "ferromagnetic", "kind_of_order_is_decided_in_this_method": false}, "notes_on_the_results": {"notes": ["The bands touch, cross or nearly do, so any gap is under 0.05 eV.", "The band edges aren't followed once the gap has closed, so how far the bands overlap or have crossed is unknown.", "It is a half-metal in HSE06: the majority spin has a gap of 3.75 eV, with the Fermi level about 2.3 eV above the gap's lower edge.", "In r²SCAN it is a half-metal too.", "The remaining notes are on the crystal's structure and ground state.", "The crystal's relaxation began in space group P-3m1 with 15 atoms in the primitive cell, and didn't keep that symmetry.", "The magnetic order is undecided, since the lowest states are too close to rank with confidence."]}, "run_times": {"this_property": ["HSE06 single point with band energies, 2 runs (15 atoms, 75 k-points, bands at 9 k-points, spin-polarised): 78 s to 1.9 min each on 16 vCPUs (Intel Xeon).", "PBEsol+U single point, 2 runs (15 atoms, 18 k-points, spin-polarised): 5 to 9 s each on 4 vCPUs.", "PBEsol+U search for the lowest filling of the orbitals (15 atoms, 18 k-points, spin-polarised, light settings): 10 s on 4 vCPUs (Intel Xeon).", "Together these used 53 vCPU-minutes."]}}